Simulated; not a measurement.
{"molecule": "PMe3", "what": "How trimethylphosphine ionises, takes up an electron and breaks into ions, in the gas", "formula": "C3H9P", "ligands": {"Me": "methyl"}, "about": "Each species is calculated as one molecule in vacuum, in its lowest form found. Molecules are chosen to fill series, and some have never been made.", "series": ["The ions of MMe3, in the gas", "The ions of PMe2X, in the gas", "The ions of PX3, in the gas", "The ions of PH₃₋ₙMeₙ, in the gas", "The ions of PMeₙ, in the gas", "The ions of PMe₃₋ₙ(iPr)ₙ, in the gas", "The ions of PMe₃₋ₙ(NCO)ₙ, in the gas", "The ions of PMe₃₋ₙ(NHMe)ₙ, in the gas", "The ions of PMe₃₋ₙ(SMe)ₙ, in the gas", "Ions by the loss of Me from MMe3, in the gas", "Ions by the loss of Me from PMe2X, in the gas", "Ions by the loss of X from PMe2X, in the gas", "Ions by the loss of X from PX3, in the gas", "Ions by the loss of Me from PH₃₋ₙMeₙ, in the gas", "Ions by the loss of Me from PMeₙ, in the gas"], "method": {"program": "PySCF 2.15.1, with density fitting. Our own code converges most of its orbitals, by direct minimisation, moves the atoms, and does some of its sums in a faster order.", "structures": "Relaxed in ωB97X-D3(BJ) and def2-TZVP (def2-SVP on C and H past 12 atoms), with core potentials beyond Kr, and with diffuse s and p functions for an anion. Differences of its forces gave the harmonic vibrations. Hirshfeld's charges and spins rest on spherical, spin-restricted Hartree–Fock atoms in their ground configurations, with fractional fillings.", "search": "A neutral's shapes, conformers and spins were searched with the learned potential OrbMol-v2, and then with DFT. Each ion was relaxed in its likely spins, first in def2-SVP, from the neutral's structure, from forms that the potential proposed and, with up to 8 atoms, from stretched and bent ones. It's the lowest form that any start reached, even if its bonds changed. Other isomers weren't searched for, and may lie lower.", "energies": "Differences of single points on those structures, with all electrons and scalar relativity (X2C), in x2c-TZVPPall with diffuse s, p and d functions (on H, x2c-TZVPall with a diffuse s). Each electronic state is the lowest found in ωB97X-D3(BJ), and the other methods start from it. Open shells are unrestricted, and so is a singlet where that was found to lower it. The main method is ωB97M-V, whose VV10 term is added after convergence, and B2GP-PLYP is a double hybrid. Each species has the spin that is lowest in ωB97M-V, unless all three other functionals put another lower. PBE0, and r²SCAN more so, tend to spread a hole or an extra electron too widely, which makes such ions too stable. An anion counts only if it holds its electron, in ωB97M-V and at its own structure, since the energy of one that doesn't depends on the basis.", "CCSD(T)": "On BHandHLYP's determinant of the same state, in x2c-QZVPPall with diffuse s to f functions (on H, x2c-TZVPPall with diffuse s and p). The empty orbitals are cut to the natural ones with fillings over about 10⁻⁴, and MP2 adds the rest. The valence is correlated, with the outer core of groups 1 to 12 and the filled d shell of groups 13 and 14. It isn't extrapolated to a complete basis.", "shared_terms": "Every method's value includes the same spin–orbit shift, from two-component X2C with Boettger's screening, in a split-valence basis, with 30% exact and 70% non-collinear Slater exchange, whose spin part is scaled where a transition metal's spin would otherwise change. In tests that scaling itself lowered a state by up to 0.14 eV (2% of an ionisation energy), and which states had it isn't recorded. The shift can also miss much of a degenerate level's lowering, which matters most in small radicals of heavy metals. Adiabatic values and thresholds are for 0 K, with the same unscaled zero-point energies. Vertical ones have none. An affinity is positive where the anion lies below the neutral.", "neutrals_whose_search_was_refined_in_PBE0-D3(BJ)_in_dft": ["PMe3", "PMe2", "CH3"]}, "checks_against_measurements": ["On 58 measured vertical ionisation energies of main-group molecules (all closed-shell, and mostly halides, hydrides and organics), ωB97M-V is off by a mean of 0.14 eV (1.3%), which passes the limit of 3% that was set beforehand, as do its trends. Its mean signed error is -0.7%, and its largest is 0.64 eV. Its differences between related molecules are 8% off, and 123 of the 123 that are clearly not zero have the right sign. The other methods' mean errors are PBE0-D3(BJ) 2.6% on 58, r²SCAN-D4 3.9% on 58, B2GP-PLYP-D3(BJ) 1.5% on 58, CCSD(T) 0.8% on 57.", "On 34 measured adiabatic ionisation energies of main-group molecules (mostly small hydrides, halides and alkyls, and none of Ga, In, Sn or Zn), ωB97M-V is off by a mean of 0.16 eV (1.6%), which passes the limit of 3% that was set beforehand, as do its trends. It had no case like this one, so this counts as unchecked.", "On 16 measured thresholds of dissociative ionisation (of halomethanes, three hydrides and three carbonyls), ωB97M-V is off by a mean of 0.25 eV (2.1%), which passes the limit of 3% that was set beforehand, as do its trends. It had no case like this one, so this counts as unchecked.", "Vertical affinities and the other thresholds have no check of their own."], "check_of_the_search": "120 of these molecules, of up to 25 atoms, were drawn at random and calculated again from other starts, with twice the search. Of 63 main-group ones, 59 kept their ionisation energies and adiabatic affinity within 0.05 eV (about 0.5% of an ionisation energy), and in 1 a value changed by over 0.2 eV or only one search found the ion. Of 57 with a transition metal, 54 kept their ionisation energies and adiabatic affinity within 0.05 eV (about 0.5% of an ionisation energy), and in none a value changed by over 0.2 eV or only one search found the ion.", "check_in_a_second_code": "Psi4 1.11 repeated ωB97M-V's single points for 56 small molecules drawn at random, from its own first guess and with no search for the electronic state. Of 99 adiabatic ionisation energies and affinities, 88 agree within 0.02 eV (about 0.2% of an ionisation energy, or 1% of an affinity), and 9 differ by over 0.1 eV. In 8 of those Psi4's total energies are the higher, as they would be if it stopped in a higher state. The median difference is 0.3 meV. ", "ionisation": {"vertical_ionisation_energy": {"eV": {"ωB97M-V": 8.52, "PBE0-D3(BJ)": 8.36, "r²SCAN-D4": 8.29, "B2GP-PLYP-D3(BJ)": 8.45, "CCSD(T)": 8.59}, "agreement": "They agree on its sign, and span 0.30 eV (4% of ωB97M-V's).", "of_which_eV": {"spin–orbit": 0.0}}, "adiabatic_ionisation_energy": {"eV": {"ωB97M-V": 7.79, "PBE0-D3(BJ)": 7.58, "r²SCAN-D4": 7.51, "B2GP-PLYP-D3(BJ)": 7.68, "CCSD(T)": 7.85}, "agreement": "They agree on its sign, and span 0.34 eV (4% of ωB97M-V's).", "of_which_eV": {"zero-point": -0.01, "spin–orbit": 0.0}}, "the_ion's_relaxation_from_the_neutral's_structure_in_ωB97M-V_eV": -0.72, "the_orbital_that_is_emptied_in_ωB97M-V": {"percent_on": {"P 3p": 65, "P 3s": 14, "H 1s": 11, "C 2p": 9}, "rms_radius_Å": 1.6, "without_that_electron_it_is_a": "doublet"}}, "attachment": {"notes": ["At the neutral's structure, PMe3⁻ isn't bound in these calculations, so no vertical affinity is given.", "No form of PMe3⁻ was found that holds its electron and lies less than 1 eV above PMe3, in ωB97X-D3(BJ) and without zero-point energy."]}, "breaking": {"a_threshold_is": "The least energy that an electron has to bring, for two parts at rest in their lowest forms. An ion can appear later than that, since no barrier or rate of breaking is calculated, and attachment happens only at the molecule's resonances, which aren't calculated either. A negative threshold means that the step gives out energy. To break a bond into neutrals or an ion pair, an electron usually has to excite the molecule first, which can take several eV more than the energy given. Only the breaks that are listed were calculated, and another, such as one within a ligand or the loss of H2 or HX, may need less.", "breaks": [{"parts": [{"species": "PMe2", "name": "dimethylphosphorus", "spins": {"PMe2": "doublet", "PMe2⁺": "singlet", "PMe2⁻": "singlet"}, "in_ωB97M-V_eV": {"adiabatic ionisation energy": 7.76, "adiabatic electron affinity": 0.6}}, {"species": "CH3", "name": "methyl radical", "spins": {"CH3": "doublet", "CH3⁺": "singlet", "CH3⁻": "singlet"}, "in_ωB97M-V_eV": {"adiabatic ionisation energy": 9.74, "adiabatic electron affinity": 0.05}}], "thresholds": [{"bond dissociation energy at 0 K": "PMe3 → PMe2 + CH3", "eV": {"ωB97M-V": 3.15, "PBE0-D3(BJ)": 3.02, "r²SCAN-D4": 2.82, "B2GP-PLYP-D3(BJ)": 3.01, "CCSD(T)": 3.11}, "agreement": "They agree on its sign, and span 0.33 eV (10% of ωB97M-V's).", "of_which_eV": {"zero-point": -0.26, "spin–orbit": 0.0}}, {"dissociative ionisation": "e⁻ + PMe3 → PMe2⁺ + CH3 + 2 e⁻", "eV": {"ωB97M-V": 10.92, "PBE0-D3(BJ)": 11.0, "r²SCAN-D4": 10.86, "B2GP-PLYP-D3(BJ)": 10.93, "CCSD(T)": 11.05}, "agreement": "They agree on its sign, and span 0.19 eV (2% of ωB97M-V's).", "of_which_eV": {"zero-point": -0.3, "spin–orbit": 0.0}, "dissociation_energy_of_PMe3⁺_into_these_in_ωB97M-V_eV": 3.12}, {"dissociative ionisation": "e⁻ + PMe3 → PMe2 + CH3⁺ + 2 e⁻", "eV": {"ωB97M-V": 12.89, "PBE0-D3(BJ)": 13.01, "r²SCAN-D4": 12.97, "B2GP-PLYP-D3(BJ)": 12.79, "CCSD(T)": 12.92}, "agreement": "They agree on its sign, and span 0.22 eV (2% of ωB97M-V's).", "of_which_eV": {"zero-point": -0.22, "spin–orbit": 0.0}, "dissociation_energy_of_PMe3⁺_into_these_in_ωB97M-V_eV": 5.1}, {"dissociative attachment": "e⁻ + PMe3 → PMe2⁻ + CH3", "eV": {"ωB97M-V": 2.55, "PBE0-D3(BJ)": 2.55, "r²SCAN-D4": 2.36, "B2GP-PLYP-D3(BJ)": 2.5, "CCSD(T)": 2.48}, "agreement": "They agree on its sign, and span 0.19 eV (7% of ωB97M-V's).", "of_which_eV": {"zero-point": -0.29, "spin–orbit": 0.0}}, {"dissociative attachment": "e⁻ + PMe3 → PMe2 + CH3⁻", "eV": {"ωB97M-V": 3.1, "PBE0-D3(BJ)": 3.09, "r²SCAN-D4": 2.95, "B2GP-PLYP-D3(BJ)": 3.06, "CCSD(T)": 3.05}, "agreement": "They agree on its sign, and span 0.15 eV (5% of ωB97M-V's).", "of_which_eV": {"zero-point": -0.29, "spin–orbit": 0.0}}, {"ion pair": "e⁻ + PMe3 → PMe2⁺ + CH3⁻ + e⁻", "eV": {"ωB97M-V": 10.86, "PBE0-D3(BJ)": 11.07, "r²SCAN-D4": 10.99, "B2GP-PLYP-D3(BJ)": 10.98, "CCSD(T)": 11.0}, "agreement": "They agree on its sign, and span 0.21 eV (2% of ωB97M-V's).", "of_which_eV": {"zero-point": -0.33, "spin–orbit": 0.0}}]}], "notes": ["In ωB97M-V the lowest dissociative ionisation here is e⁻ + PMe3 → PMe2⁺ + CH3 + 2 e⁻, at 10.92 eV. It's the lowest in the other methods too.", "In ωB97M-V the lowest dissociative attachment here is e⁻ + PMe3 → PMe2⁻ + CH3, at 2.55 eV. It's the lowest in the other methods too."]}, "structures": [{"species": "PMe3", "spin": "singlet", "in_ωB97X-D3(BJ)": {"parts": [{"part": "P", "count": 1, "Hirshfeld_charge_e": 0.09}, {"part": "Me", "count": 3, "distances_Å": {"P–C": 1.839}, "Hirshfeld_charge_e": -0.03}], "angles_degrees": {"C–P–C": [99]}, "zero_point_energy_eV": 3.09, "atoms_Å": "P 0.000 0.000 0.000; C 0.619 0.189 1.721; H -0.046 -0.292 2.458; H 1.622 -0.258 1.803; H 0.708 1.258 1.966; C -0.287 -1.817 -0.020; H -0.887 -2.152 0.842; H 0.679 -2.343 -0.008; H -0.809 -2.097 -0.948; C -1.730 0.577 0.237; H -2.227 0.069 1.080; H -2.309 0.392 -0.681; H -1.735 1.662 0.423"}}, {"species": "PMe3⁺", "spin": "doublet", "⟨S²⟩_in_ωB97M-V": 0.75, "starts_relaxed": {"by the learned potential": 16, "by DFT": 2}, "in_ωB97X-D3(BJ)": {"parts": [{"part": "P", "count": 1, "Hirshfeld_charge_e": 0.48, "Hirshfeld_spin": 0.72}, {"part": "Me", "count": 3, "distances_Å": {"P–C": 1.788}, "Hirshfeld_charge_e": 0.17, "Hirshfeld_spin": 0.09}], "angles_degrees": {"C–P–C": [113]}, "zero_point_energy_eV": 3.075, "atoms_Å": "P 0.000 0.000 0.000; C -0.850 -1.244 -0.963; H -0.739 -2.228 -0.485; H -0.407 -1.277 -1.973; H -1.917 -0.990 -1.042; C 1.720 -0.398 0.280; H 1.804 -1.391 0.744; H 2.247 -0.403 -0.690; H 2.177 0.356 0.937; C -0.232 1.652 -0.643; H -1.306 1.874 -0.726; H 0.245 2.384 0.024; H 0.231 1.713 -1.643"}}], "run_times": ["ωB97X-D3(BJ) relaxations of a neutral species, with its vibrations, and its single points in four functionals and with spin–orbit coupling, and its ions at that structure, its Hartree–Fock orbitals and its dipole in small fields, in PySCF, 3 runs (4 to 13 atoms): 35 to 275 s each on 4 vCPUs (AMD EPYC).", "CCSD(T) in a quadruple-zeta basis, in PySCF, 2 runs (13 atoms): 243 to 280 s each on 8 vCPUs (AMD EPYC).", "search over the ions' shapes, conformers and spins, with the learned potential OrbMol-v2, 3 runs (4 to 13 atoms): 24 to 29 s each on 4 vCPUs (AMD EPYC).", "ωB97X-D3(BJ) relaxations of a cation, with its vibrations, and its single points in four functionals and with spin–orbit coupling, in PySCF, 3 runs (4 to 13 atoms): 17 to 298 s each on 4 vCPUs (AMD EPYC).", "ωB97X-D3(BJ) relaxations of an anion, in PySCF (13 atoms): 48 s on 4 vCPUs (AMD EPYC).", "CCSD(T) in a quadruple-zeta basis, in PySCF, 6 runs (4 to 9 atoms): 9 to 168 s each on 4 vCPUs (AMD EPYC).", "ωB97X-D3(BJ) relaxations of an anion, with its vibrations, and its single points in four functionals and with spin–orbit coupling, in PySCF, 2 runs (4 to 9 atoms): 29 to 225 s each on 4 vCPUs (AMD EPYC, Intel Xeon)."]}